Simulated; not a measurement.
{"formula": "Mn3VS8", "space_group": "P6_3mc", "property": "plasma frequency and Fermi velocity", "method": {"name": "r²SCAN", "program": "The DFT code and BoltzTraP2 26.3.1", "known_error": "In our tests on 28 metals, its plasma frequencies missed the measured ones by 13% in the median and were mostly too high, most of all in the magnets Fe and FeSn, at 1.7 and 2.6 times the measured."}, "notes": ["BoltzTraP2 interpolated the bands from 1820 irreducible k-points. The sums over the Fermi surface are at 300 K, without spin–orbit coupling. The plasma frequency is Drude's, unscreened. All electrons are taken to have one mean free path λ, which isn't calculated. Correlations that make electrons heavier are left out.", "These are the figures of the magnetic order that is given, and can change much with that order.", "The remaining notes are on the crystal's structure and ground state.", "Without a U, r²SCAN can turn an insulating sulfide or selenide with moments into a metal, as r²SCAN did GaV₄S₈ in our tests, though most such metals had no gap in HSE06 either.", "r²SCAN can give a metal moments that are too large, or that the real one lacks, and can choose the wrong order."], "caution": "The crystal's structure or ground state is in some doubt; see the notes after the results.", "values": {"plasma_frequency_eV": 0.91, "rms_fermi_velocity_1e5_m_per_s": 1.43, "resistivity_times_mean_free_path_1e-16_ohm_m2": 91.8, "lowest_plasma_frequency_eV": 0.84, "highest_plasma_frequency_eV": 1.05, "resistivity_times_mean_free_path_along_best_axis_1e-16_ohm_m2": 71.8, "resistivity_times_mean_free_path_along_worst_axis_1e-16_ohm_m2": 107, "spin_polarisation_of_current_percent": 100}, "structure": {"cell": {"a": 6.82, "c": 10.769}, "sites": [["Mn", "6c", 0.1695, 0.8305, 0], ["V", "2b", "1/3", "2/3", 0.2713], ["S", "2a", 0, 0, 0.1163], ["S", "2b", "1/3", "2/3", 0.8802], ["S", "6c", 0.1635, 0.8365, 0.3779], ["S", "6c", 0.4907, 0.5093, 0.1256]], "relaxed_in": "r²SCAN", "starting_structure": "a calculated one from the Alexandria database"}, "ground_state": {"method": "r²SCAN", "program": "dft", "energy_above_hull_meV_per_atom": 70, "magnetic_order": "ferromagnetic"}, "notes_on_the_results": {"notes": ["The plasma frequency is 0.84 eV in the ab plane and 1.05 along c, with a root mean square of 0.91.", "The resistivity times λ is 107 × 10⁻¹⁶ Ω m² in the ab plane and 71.8 along c, with a harmonic mean of 91.8.", "The mean plasma frequency is 0.91 eV for the majority spin and 0.01 eV for the minority spin, which add in squares. In these sums the two spins have 0.28 and 0.00 states per eV and atom. With one relaxation time, the current's spin polarisation is 100%, in favour of the majority spin.", "The remaining notes are on the crystal's structure and ground state.", "The V ions lie on a symmetry axis and, by a rough count from the net moment, may have their d level partly filled, and no run started from a Jahn–Teller distortion that alternates from ion to ion. So r²SCAN could have missed a gap that needs such a distortion, or an order of the orbitals or charges."]}, "run_times": {"this_property": ["r²SCAN single point with band energies, 24 runs (24 atoms, 320 k-points, spin-polarised): from 40 s (bands at 24 k-points) to 2.8 min (bands at 225 k-points) on 16 vCPUs, summing to 40 min.", "BoltzTraP2, band interpolation and Boltzmann transport, 6 runs (24 atoms): from 3 s (16 bands, 24 irreducible k-points) to 34 s (17 bands, 1,820 irreducible k-points) on 4 vCPUs (AMD EPYC), summing to 57 s.", "Together these used 11 vCPU-hours."]}}